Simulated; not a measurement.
{"material": "Co on AlGaN₂(0001)", "family": "contacts to nitride semiconductors", "design": {"semiconductor": "AlGaN2", "face": "(0001)", "contact": "Co"}, "name": "Co on AlGaN₂(0001)", "semiconductor": "AlGaN2", "semiconductor_face": "(0001)", "contact": "Co", "contact_structure": "hcp", "contact_space_group": "P6_3/mmc", "spin": "collinear, started from parallel moments", "terminating_element": null, "segregated_element": null, "method": "Periodic cells of alternating semiconductor and contact, each with two interfaces and its own orientation of the contact, which takes the strain. The learned potential PET-MAD chose each cell's endings and arrangement. Our DFT code then relaxed all but the semiconductor's middle in r²SCAN (PAW, 480 eV). A barrier joins r²SCAN's Fermi level to the bulk's HSE06 band edges through the electrostatic potential in that middle, with spin–orbit coupling in the valence edge. It is the named face's, and the interface energy is the mean of that face's and the opposite one's. The interface energy is against the bulk semiconductor and the strained contact, whose strain energy is r²SCAN's, at the chemical potentials given, which are in the middle of any range that is left free, and against the pure element for any added atoms. What any stress in that crystal adds to their difference is taken out. The comparison with measurements doesn't test that strain energy. The interface energy with no reservoir has each cell at the potentials that favour it least, of those that the two crystals allow with the difference between the two mixed elements held as given. A relaxation has settled once its forces are under 0.12 eV/Å and the next step promises under 0.03 eV, or once they are under 0.35 eV/Å and two steps have gained under 0.03 eV.", "check_against_measurements": {"summary": "This method failed its comparison with measurements on such contacts. Against published electron barriers of 13 contacts on GaN and AlN, it was 1.16 eV off (root mean square), though studies of n-type and p-type layers differ by more than that among themselves. Within one study, the difference between two contacts was 1.00 eV off, which is worse than the 0.42 eV of predicting none. AlGaN₂, BN, most compounds and interface energies are unchecked. That comparison came before the search was made to favour stoichiometric faces, and a rerun of most of its cases was still worse than predicting none. The calculated gaps of GaN and AlN are 3.15 and 5.61 eV, against a measured 3.43 (Liu et al., MRS Proceedings) and 6.02 (Physical Review B 82, 075208, 2010). So these values are this method's, and aren't known to be a real contact's.", "properties": {}}, "notes": ["across this face the ordered alloy is a stack of pure planes, and each face is tried with only three of its four endings, so which parent compound's layer the contact meets, and a surplus of up to a plane, needn't be a preference", "on this polar face the barrier is rough, as the potential's slope in the semiconductor's middle is followed in a straight line to the face", "every interface is clean and at 0 K; the search lets the outer 3 to 4 Å of each crystal mix, which for a reactive metal can take up most or all of the contact, as that may be only 11 Å thick", "the search is short and can miss the lowest arrangement, and the barriers have no image lowering or band bending", "the k-mesh is shifted to leave out the zone's centre, so states at a band's very edge aren't sampled; a negative barrier means that the Fermi level lies in the band, and its size is rough", "VASP supplied the band edges' small steps from the k-mesh to the true extrema, and the spin–orbit shift", "the two mixed elements' chemical potentials differ as the energies of formation of AlN and GaN do, or as nearly as the contact allows", "in choosing the cells, any more or less N than a stoichiometric face has was priced at whichever end of the semiconductor's range of chemical potentials favours it least", "AlGaN₂ is an ordered crystal, which stands for the alloy with equal parts", "the search could add or remove outer atoms, so the element that meets the contact needn't be the one that usually ends this face"], "electron_barrier_eV": 2.26, "hole_barrier_eV": 1.92, "hse06_band_gap_eV": 4.18, "interface_energy_J_per_m2": 2.25, "interface_energy_with_no_reservoir_J_per_m2": 2.25, "values_are": "means over the cells", "cells_without_a_result": 0, "barrier_standard_error_eV": 0.16, "barrier_standard_error_is": "from the 0.27 eV by which such a contact's cells usually scatter", "chemical_potentials_against_the_elements_eV": {"Al": -2.6, "Ga": -0.65, "N": -0.65, "Co": 0.0}, "cells": [{"contact_face": "(0001)", "contact_strains_percent": [-2.8, -2.8], "area_angstrom2": 60.0, "formula": "Al28Co95Ga36N64", "electron_barrier_eV": 2.25, "hole_barrier_eV": 1.94, "interface_energy_J_per_m2": 2.3, "rough_electron_barrier_at_the_opposite_face_eV": 1.73, "k_mesh": [4, 4, 1], "largest_force_eV_per_angstrom": 0.135, "relaxation_settled": true, "thickest_mixed_layer_angstrom": 0.0, "contact_atoms": 95, "contact_atoms_over_3.6_angstrom_from_the_semiconductors": 66, "structure_from_the_learned_potential": {"lattice_angstrom": [[-1.573, 8.172, 0.0], [-6.291, -5.448, 0.0], [1.053, 1.023, 39.12]], "species": ["Co", "Co", "Co", "Co", "Co", "Co", "Co", "Co", "Co", "Co", "Co", "Co", "Co", "Co", "Co", "Co", "Co", "Co", "Co", "Co", "Co", "Co", "Co", "Co", "N", "N", "N", "N", "N", "N", "N", "Ga", "Ga", "Ga", "Ga", "Ga", "Ga", "Ga", "N", "N", "N", "N", "N", "N", "N", "Al", "Al", "Al", "Al", "Al", "Al", "Al", "N", "N", "N", "N", "N", "N", "N", "Ga", "Ga", "Ga", "Ga", "Ga", "Ga", "Ga", "N", "N", "N", "N", "N", "N", "N", "Al", "Al", "Al", "Al", "Al", "Al", "Al", "N", "N", "N", "N", "N", "N", "N", "Ga", "Ga", "Ga", "Ga", "Ga", "Ga", "Ga", "N", "N", "N", "N", "N", "N", "N", "Al", "Al", "Al", "Al", "Al", "Al", "Al", "N", "N", "N", "N", "N", "N", "N", "Ga", "Ga", "Ga", "Ga", "Ga", "Ga", "Ga", "N", "N", "N", "N", "N", "N", "N", "Al", "Al", "Al", "Al", "Al", "Al", "Al", "N", "N", "N", "N", "N", "N", "N", "Ga", "Ga", "Ga", "Ga", "Ga", "Ga", "Ga", "N", "Ga", "Co", "Co", "Co", "Co", "Co", "Co", "Co", "Co", "Co", "Co", "Co", "Co", "Co", "Co", "Co", "Co", "Co", "Co", "Co", "Co", "Co", "Co", "Co", "Co", "Co", "Co", "Co", "Co", "Co", "Co", "Co", "Co", "Co", "Co", "Co", "Co", "Co", "Co", "Co", "Co", "Co", "Co", "Co", "Co", "Co", "Co", "Co", "Co", "Co", "Co", "Co", "Co", "Co", "Co", "Co", "Co", "Co", "Co", "Co", "Co", "Co", "Co", "Co", "Co", "Co", "Co", "Co", "Co", "Co", "Co", "Co"], "cartesian_positions_angstrom": [[-3.144, 5.448, -14.401], [-0.791, -0.452, -14.333], [-1.566, 3.637, -14.332], [-6.288, -3.632, -14.324], [-3.928, -3.185, -14.332], [-3.163, -0.9, -14.286], [-7.058, 0.467, -14.285], [-3.926, 3.157, -14.286], [-5.507, -1.351, -14.269], [-6.276, 2.723, -14.269], [-2.364, 1.353, -14.269], [-4.716, 0.908, -14.229], [-1.843, -1.422, -12.443], [-1.881, 5.032, -12.44], [-4.134, 4.56, -12.441], [-6.615, -2.259, -12.377], [-1.022, 0.846, -12.378], [-4.935, -4.034, -12.374], [-4.244, -1.856, -12.348], [-7.345, 1.883, -12.348], [-2.556, 2.698, -12.348], [-5.84, 0.019, -12.274], [-3.383, 0.379, -12.274], [-4.924, 2.327, -12.273], [-3.143, 5.445, -10.767], [-4.69, -2.74, -10.611], [-1.596, 8.152, -10.609], [-1.573, 2.75, -10.61], [-6.262, -0.004, -10.406], [-3.156, 0.022, -10.408], [-4.732, 2.698, -10.405], [-6.289, -3.635, -9.909], [-1.582, -0.907, -9.874], [-4.714, 4.526, -9.874], [-1.562, 4.544, -9.874], [-4.707, -0.916, -9.818], [-6.299, 1.807, -9.817], [-3.144, 1.824, -9.816], [-6.291, -3.633, -7.952], [-1.568, -0.923, -7.924], [-4.708, 4.551, -7.925], [-1.587, 4.542, -7.925], [-4.718, -0.925, -7.872], [-6.305, 1.823, -7.871], [-3.132, 1.823, -7.871], [-6.295, -0.001, -7.312], [-3.143, -0.004, -7.312], [-4.717, 2.727, -7.312], [-0.007, 0.001, -7.313], [-1.568, 2.728, -7.312], [-4.717, -2.731, -7.313], [-3.145, 5.447, -7.309], [-4.72, -2.732, -5.435], [-6.295, -0.001, -5.432], [-3.144, -0.002, -5.431], [-4.718, 2.728, -5.431], [-0.008, 0.006, -5.435], [-1.566, 2.728, -5.435], [-3.146, 5.448, -5.433], [-6.291, -3.631, -4.746], [-1.573, 4.542, -4.748], [-4.719, -0.91, -4.756], [-6.293, 1.818, -4.756], [-1.574, -0.907, -4.748], [-3.144, 1.817, -4.756], [-4.718, 4.54, -4.748], [-6.291, -3.632, -2.798], [-1.573, 4.54, -2.798], [-4.718, -0.908, -2.798], [-6.291, 1.816, -2.798], [-1.573, -0.908, -2.798], [-3.145, 1.816, -2.798], [-4.718, 4.54, -2.798], [-4.718, -2.724, -2.226], [-6.291, 0.0, -2.226], [-3.145, 0.0, -2.226], [-4.718, 2.724, -2.226], [0.0, 0.0, -2.226], [-1.573, 2.724, -2.226], [-3.145, 5.448, -2.226], [-4.718, -2.724, -0.334], [-6.291, 0.0, -0.334], [-3.145, 0.0, -0.334], [-4.718, 2.724, -0.334], [0.0, 0.0, -0.334], [-1.573, 2.724, -0.334], [-3.145, 5.448, -0.334], [-6.291, -3.632, 0.334], [-1.573, 4.54, 0.334], [-4.718, -0.908, 0.334], [-6.291, 1.816, 0.334], [-1.573, -0.908, 0.334], [-3.145, 1.816, 0.334], [-4.718, 4.54, 0.334], [-6.291, -3.632, 2.3], [-1.573, 4.54, 2.3], [-4.718, -0.908, 2.3], [-6.291, 1.816, 2.3], [-1.573, -0.908, 2.3], [-3.145, 1.816, 2.3], [-4.718, 4.54, 2.3], [-4.718, -2.724, 2.872], [-6.291, 0.0, 2.872], [-3.145, 0.0, 2.872], [-4.718, 2.724, 2.872], [0.0, 0.0, 2.872], [-1.573, 2.724, 2.872], [-3.145, 5.448, 2.872], [-4.721, -2.726, 4.774], [-6.293, 0.002, 4.774], [-3.145, 0.002, 4.773], [-4.713, 2.722, 4.763], [-0.003, 0.002, 4.764], [-1.575, 2.724, 4.766], [-3.145, 5.45, 4.763], [-6.299, -3.634, 5.432], [-1.579, 4.537, 5.429], [-4.717, -0.906, 5.429], [-6.29, 1.827, 5.421], [-1.57, -0.91, 5.43], [-3.144, 1.82, 5.439], [-4.712, 4.537, 5.422], [-4.703, 4.532, 7.378], [-6.289, 1.836, 7.378], [-1.584, 4.532, 7.393], [-1.567, -0.914, 7.394], [-6.3, -3.637, 7.401], [-3.14, 1.823, 7.412], [-4.717, -0.904, 7.41], [-4.704, -2.751, 7.921], [-6.318, 0.025, 7.919], [-3.123, 0.008, 7.956], [-1.574, 8.164, 7.976], [-3.149, 5.448, 7.979], [-4.718, 2.728, 7.982], [-1.569, 2.728, 7.999], [-6.347, 0.052, 9.792], [-4.686, -2.773, 9.804], [-3.135, 0.002, 9.865], [-3.154, 5.453, 9.878], [-1.586, 8.151, 9.881], [-4.719, 2.732, 9.886], [-1.555, 2.725, 9.928], [-4.763, -0.913, 10.256], [-6.235, -3.661, 10.518], [-1.578, 4.583, 10.598], [-3.168, 1.806, 10.613], [-6.293, 1.826, 10.622], [-4.697, 4.543, 10.64], [-1.585, -0.92, 10.658], [-5.378, -1.17, 12.078], [-1.342, 2.374, 12.911], [-6.834, -0.753, 12.987], [-6.001, -4.889, 12.989], [-5.218, -2.652, 13.01], [-2.901, 4.228, 13.013], [-2.073, 6.482, 13.022], [-2.075, 0.079, 13.029], [-5.224, 3.762, 13.032], [-2.841, -2.154, 13.034], [-3.692, 1.946, 13.042], [-6.018, 1.53, 13.058], [-4.367, -0.251, 13.127], [-0.775, -0.337, 14.945], [-3.919, -3.063, 14.964], [-3.129, 5.568, 14.965], [-3.923, 3.307, 14.972], [-6.292, 2.848, 14.982], [-7.069, 0.571, 14.983], [-1.574, 3.763, 14.983], [-6.279, -3.531, 14.985], [-2.373, 1.471, 14.992], [-3.121, -0.797, 15.014], [-4.718, 1.042, 15.038], [-5.499, -1.249, 15.049], [-5.236, -2.612, 16.959], [-6.028, 1.484, 16.972], [-6.81, -0.792, 16.962], [-1.305, 2.387, 16.937], [-2.085, 0.118, 16.958], [-6.026, -4.878, 16.952], [-2.09, 6.473, 16.948], [-2.876, 4.204, 16.954], [-3.663, 1.94, 16.968], [-4.445, -0.337, 16.977], [-2.872, -2.16, 16.961], [-5.238, 3.75, 16.952], [-6.287, -3.516, 18.919], [-7.072, 0.57, 18.921], [-1.568, 3.746, 18.92], [-2.352, 1.48, 18.923], [-3.137, -0.792, 18.924], [-0.78, -0.337, 18.915], [-3.139, 5.563, 18.918], [-3.926, 3.296, 18.921], [-4.711, 1.026, 18.929], [-5.498, -1.247, 18.929], [-3.926, -3.063, 18.92], [-6.285, 2.843, 18.923], [-5.236, -2.609, 20.886], [-6.019, 1.479, 20.888], [-6.808, -0.794, 20.883], [-1.306, 2.385, 20.887], [-2.092, 0.119, 20.886], [-6.021, -4.877, 20.881], [-2.091, 6.472, 20.874], [-2.877, 4.198, 20.885], [-3.662, 1.932, 20.893], [-4.449, -0.336, 20.891], [-2.878, -2.154, 20.882], [-5.234, 3.747, 20.889], [-6.288, -3.513, 22.844], [-7.062, 0.568, 22.832], [-1.57, 3.744, 22.851], [-2.358, 1.482, 22.861], [-3.14, -0.788, 22.851], [-0.783, -0.331, 22.83], [-3.144, 5.556, 22.831], [-3.927, 3.285, 22.861], [-4.704, 1.025, 22.862], [-5.493, -1.245, 22.845], [-3.926, -3.068, 22.845], [-6.28, 2.838, 22.851]]}, "structure_relaxed_in_r2scan": {"lattice_angstrom": [[-1.573, 8.172, 0.0], [-6.291, -5.448, 0.0], [0.922, 0.813, 39.863]], "species": ["Co", "Co", "Co", "Co", "Co", "Co", "Co", "Co", "Co", "Co", "Co", "Co", "Co", "Co", "Co", "Co", "Co", "Co", "Co", "Co", "Co", "Co", "Co", "Co", "N", "N", "N", "N", "N", "N", "N", "Ga", "Ga", "Ga", "Ga", "Ga", "Ga", "Ga", "N", "N", "N", "N", "N", "N", "N", "Al", "Al", "Al", "Al", "Al", "Al", "Al", "N", "N", "N", "N", "N", "N", "N", "Ga", "Ga", "Ga", "Ga", "Ga", "Ga", "Ga", "N", "N", "N", "N", "N", "N", "N", "Al", "Al", "Al", "Al", "Al", "Al", "Al", "N", "N", "N", "N", "N", "N", "N", "Ga", "Ga", "Ga", "Ga", "Ga", "Ga", "Ga", "N", "N", "N", "N", "N", "N", "N", "Al", "Al", "Al", "Al", "Al", "Al", "Al", "N", "N", "N", "N", "N", "N", "N", "Ga", "Ga", "Ga", "Ga", "Ga", "Ga", "Ga", "N", "N", "N", "N", "N", "N", "N", "Al", "Al", "Al", "Al", "Al", "Al", "Al", "N", "N", "N", "N", "N", "N", "N", "Ga", "Ga", "Ga", "Ga", "Ga", "Ga", "Ga", "N", "Ga", "Co", "Co", "Co", "Co", "Co", "Co", "Co", "Co", "Co", "Co", "Co", "Co", "Co", "Co", "Co", "Co", "Co", "Co", "Co", "Co", "Co", "Co", "Co", "Co", "Co", "Co", "Co", "Co", "Co", "Co", "Co", "Co", "Co", "Co", "Co", "Co", "Co", "Co", "Co", "Co", "Co", "Co", "Co", "Co", "Co", "Co", "Co", "Co", "Co", "Co", "Co", "Co", "Co", "Co", "Co", "Co", "Co", "Co", "Co", "Co", "Co", "Co", "Co", "Co", "Co", "Co", "Co", "Co", "Co", "Co", "Co"], "cartesian_positions_angstrom": [[-3.061, 5.478, -14.513], [-0.699, -0.422, -14.439], [-1.498, 3.666, -14.441], [-6.207, -3.605, -14.409], [-3.84, -3.145, -14.435], [-3.072, -0.862, -14.47], [-6.972, 0.492, -14.458], [-3.853, 3.19, -14.454], [-5.413, -1.318, -14.436], [-6.194, 2.747, -14.43], [-2.291, 1.389, -14.425], [-4.63, 0.94, -14.406], [-1.794, -1.386, -12.557], [-1.756, 5.088, -12.522], [-4.032, 4.556, -12.526], [-6.514, -2.234, -12.497], [-0.936, 0.888, -12.425], [-4.856, -3.998, -12.459], [-4.166, -1.823, -12.455], [-7.261, 1.923, -12.454], [-2.466, 2.712, -12.448], [-5.743, 0.062, -12.417], [-3.329, 0.404, -12.403], [-4.842, 2.343, -12.395], [-3.135, 5.448, -10.643], [-4.7, -2.726, -10.571], [-1.582, 8.167, -10.563], [-1.571, 2.727, -10.55], [-6.292, 0.007, -10.473], [-3.146, 0.003, -10.443], [-4.716, 2.718, -10.433], [-6.28, -3.63, -9.882], [-1.57, -0.916, -9.866], [-4.708, 4.547, -9.867], [-1.576, 4.537, -9.864], [-4.723, -0.907, -9.848], [-6.29, 1.822, -9.839], [-3.14, 1.814, -9.833], [-6.289, -3.631, -7.911], [-1.566, -0.92, -7.899], [-4.716, 4.55, -7.899], [-1.579, 4.541, -7.899], [-4.724, -0.915, -7.881], [-6.299, 1.821, -7.875], [-3.138, 1.815, -7.867], [-6.294, 0.002, -7.317], [-3.144, -0.007, -7.321], [-4.716, 2.728, -7.32], [-0.003, 0.002, -7.315], [-1.571, 2.724, -7.316], [-4.718, -2.724, -7.315], [-3.146, 5.445, -7.31], [-4.719, -2.728, -5.423], [-6.294, -0.0, -5.424], [-3.145, -0.003, -5.426], [-4.718, 2.726, -5.425], [-0.005, 0.002, -5.424], [-1.569, 2.726, -5.425], [-3.145, 5.447, -5.422], [-6.292, -3.632, -4.755], [-1.572, 4.54, -4.756], [-4.719, -0.909, -4.761], [-6.292, 1.818, -4.762], [-1.574, -0.909, -4.756], [-3.145, 1.815, -4.763], [-4.718, 4.539, -4.757], [-6.291, -3.632, -2.798], [-1.573, 4.54, -2.798], [-4.718, -0.908, -2.798], [-6.291, 1.816, -2.798], [-1.573, -0.908, -2.798], [-3.145, 1.816, -2.798], [-4.718, 4.54, -2.798], [-4.718, -2.724, -2.226], [-6.291, 0.0, -2.226], [-3.145, 0.0, -2.226], [-4.718, 2.724, -2.226], [0.0, 0.0, -2.226], [-1.573, 2.724, -2.226], [-3.145, 5.448, -2.226], [-4.718, -2.724, -0.334], [-6.291, 0.0, -0.334], [-3.145, 0.0, -0.334], [-4.718, 2.724, -0.334], [0.0, 0.0, -0.334], [-1.573, 2.724, -0.334], [-3.145, 5.448, -0.334], [-6.291, -3.632, 0.334], [-1.573, 4.54, 0.334], [-4.718, -0.908, 0.334], [-6.291, 1.816, 0.334], [-1.573, -0.908, 0.334], [-3.145, 1.816, 0.334], [-4.718, 4.54, 0.334], [-6.291, -3.632, 2.3], [-1.573, 4.54, 2.3], [-4.718, -0.908, 2.3], [-6.291, 1.816, 2.3], [-1.573, -0.908, 2.3], [-3.145, 1.816, 2.3], [-4.718, 4.54, 2.3], [-4.718, -2.724, 2.872], [-6.291, 0.0, 2.872], [-3.145, 0.0, 2.872], [-4.718, 2.724, 2.872], [0.0, 0.0, 2.872], [-1.573, 2.724, 2.872], [-3.145, 5.448, 2.872], [-4.718, -2.722, 4.767], [-6.292, 0.002, 4.766], [-3.143, 0.005, 4.766], [-4.712, 2.725, 4.76], [-0.003, 0.003, 4.76], [-1.576, 2.727, 4.762], [-3.142, 5.452, 4.758], [-6.298, -3.63, 5.43], [-1.577, 4.54, 5.434], [-4.716, -0.902, 5.432], [-6.29, 1.826, 5.423], [-1.572, -0.908, 5.435], [-3.143, 1.82, 5.444], [-4.709, 4.54, 5.425], [-4.703, 4.538, 7.378], [-6.29, 1.838, 7.375], [-1.58, 4.542, 7.394], [-1.572, -0.908, 7.396], [-6.304, -3.632, 7.39], [-3.137, 1.824, 7.412], [-4.718, -0.898, 7.398], [-4.71, -2.742, 7.925], [-6.31, 0.028, 7.945], [-3.132, 0.008, 7.983], [-1.575, 8.171, 7.975], [-3.146, 5.452, 7.993], [-4.717, 2.732, 7.984], [-1.569, 2.736, 8.006], [-6.336, 0.053, 9.816], [-4.691, -2.765, 9.792], [-3.145, -0.005, 9.891], [-3.149, 5.452, 9.895], [-1.59, 8.162, 9.868], [-4.719, 2.734, 9.88], [-1.56, 2.733, 9.926], [-4.771, -0.922, 10.341], [-6.243, -3.648, 10.524], [-1.564, 4.575, 10.631], [-3.166, 1.812, 10.621], [-6.298, 1.837, 10.612], [-4.713, 4.545, 10.62], [-1.577, -0.915, 10.66], [-5.427, -1.327, 12.104], [-1.375, 2.147, 12.955], [-6.908, -0.968, 13.118], [-6.035, -5.128, 12.915], [-5.275, -2.877, 13.084], [-2.936, 4.014, 13.093], [-2.133, 6.268, 12.986], [-2.15, -0.14, 13.114], [-5.244, 3.53, 12.985], [-2.899, -2.384, 13.118], [-3.716, 1.713, 13.115], [-6.047, 1.299, 13.147], [-4.447, -0.499, 13.308], [-0.812, -0.538, 15.041], [-3.973, -3.254, 15.088], [-3.158, 5.374, 15.068], [-3.991, 3.11, 15.105], [-6.341, 2.674, 15.043], [-7.118, 0.37, 15.103], [-1.624, 3.526, 15.153], [-6.357, -3.725, 15.135], [-2.413, 1.271, 15.185], [-3.16, -1.004, 15.188], [-4.77, 0.851, 15.192], [-5.554, -1.459, 15.184], [-5.281, -2.803, 17.205], [-6.077, 1.292, 17.203], [-6.858, -0.973, 17.214], [-1.341, 2.205, 17.268], [-2.13, -0.067, 17.22], [-6.068, -5.068, 17.198], [-2.146, 6.292, 17.214], [-2.925, 4.017, 17.19], [-3.7, 1.753, 17.232], [-4.494, -0.523, 17.25], [-2.928, -2.355, 17.216], [-5.286, 3.554, 17.216], [-6.33, -3.703, 19.231], [-7.118, 0.386, 19.225], [-1.622, 3.566, 19.234], [-2.406, 1.29, 19.231], [-3.183, -0.979, 19.229], [-0.822, -0.522, 19.235], [-3.182, 5.38, 19.219], [-3.978, 3.116, 19.227], [-4.767, 0.842, 19.226], [-5.551, -1.437, 19.227], [-3.976, -3.245, 19.228], [-6.333, 2.658, 19.219], [-5.284, -2.786, 21.339], [-6.071, 1.301, 21.321], [-6.856, -0.976, 21.32], [-1.35, 2.203, 21.32], [-2.141, -0.062, 21.322], [-6.068, -5.055, 21.327], [-2.141, 6.291, 21.316], [-2.924, 4.019, 21.329], [-3.712, 1.755, 21.319], [-4.501, -0.517, 21.319], [-2.928, -2.335, 21.323], [-5.285, 3.572, 21.331], [-6.336, -3.693, 23.343], [-7.111, 0.391, 23.302], [-1.612, 3.566, 23.323], [-2.403, 1.302, 23.323], [-3.188, -0.974, 23.316], [-0.828, -0.513, 23.303], [-3.187, 5.379, 23.309], [-3.974, 3.11, 23.328], [-4.754, 0.845, 23.318], [-5.544, -1.422, 23.345], [-3.972, -3.242, 23.347], [-6.331, 2.662, 23.323]]}}, {"contact_face": "(0001)", "contact_strains_percent": [-3.8, -3.8], "area_angstrom2": 34.3, "formula": "Al16Co49Ga20N36", "electron_barrier_eV": 2.36, "hole_barrier_eV": 1.82, "interface_energy_J_per_m2": 2.2, "rough_electron_barrier_at_the_opposite_face_eV": 1.65, "k_mesh": [6, 6, 1], "largest_force_eV_per_angstrom": 0.099, "relaxation_settled": true, "thickest_mixed_layer_angstrom": 0.0, "contact_atoms": 49, "contact_atoms_over_3.6_angstrom_from_the_semiconductors": 35, "structure_from_the_learned_potential": {"lattice_angstrom": [[6.291, 0.0, 0.0], [-3.145, 5.448, 0.0], [-1.124, 1.433, 37.045]], "species": ["Co", "Co", "Co", "Co", "Co", "Co", "Co", "Co", "Co", "Co", "Co", "Co", "Co", "Co", "N", "N", "N", "N", "Ga", "Ga", "Ga", "Ga", "N", "N", "N", "N", "Al", "Al", "Al", "Al", "N", "N", "N", "N", "Ga", "Ga", "Ga", "Ga", "N", "N", "N", "N", "Al", "Al", "Al", "Al", "N", "N", "N", "N", "Ga", "Ga", "Ga", "Ga", "N", "N", "N", "N", "Al", "Al", "Al", "Al", "N", "N", "N", "N", "Ga", "Ga", "Ga", "Ga", "N", "N", "N", "N", "Al", "Al", "Al", "Al", "N", "N", "N", "N", "Ga", "Ga", "Ga", "Ga", "Co", "Co", "Co", "Co", "Co", "Co", "Co", "Co", "Co", "Co", "Co", "Co", "Co", "Co", "Co", "Co", "Co", "Co", "Co", "Co", "Co", "Co", "Co", "Co", "Co", "Co", "Co", "Co", "Co", "Co", "Co", "Co", "Co", "Co", "Co"], "cartesian_positions_angstrom": [[4.023, 2.86, -14.309], [1.793, 2.057, -14.31], [3.604, 0.526, -14.31], [-0.005, 3.631, -14.308], [-0.449, 1.297, -14.274], [-1.805, 5.182, -14.274], [2.238, 4.413, -14.274], [0.518, 2.338, -12.361], [-1.384, 3.821, -12.36], [0.85, 4.73, -12.357], [2.276, 0.725, -12.342], [4.515, 1.61, -12.339], [2.629, 3.106, -12.336], [3.142, 5.446, -12.268], [-1.553, 2.706, -10.608], [-0.021, 5.435, -10.608], [1.578, 2.744, -10.607], [3.146, 5.447, -10.363], [3.148, 1.812, -9.892], [-1.571, 4.534, -9.842], [1.57, 4.537, -9.843], [0.004, 1.818, -9.841], [3.145, 1.815, -7.936], [-1.563, 4.528, -7.9], [0.005, 1.83, -7.899], [1.558, 4.537, -7.899], [3.145, 5.447, -7.324], [-0.003, 5.448, -7.305], [1.574, 2.726, -7.305], [4.719, 2.721, -7.305], [-0.001, 0.0, -5.442], [-1.577, 2.721, -5.431], [3.143, 0.004, -5.431], [1.575, 2.724, -5.431], [1.573, 4.542, -4.753], [3.144, 1.817, -4.746], [-1.576, 4.541, -4.753], [0.0, 1.815, -4.753], [1.573, 4.54, -2.798], [3.145, 1.816, -2.798], [-1.573, 4.54, -2.798], [0.0, 1.816, -2.798], [0.0, 0.0, -2.226], [-1.573, 2.724, -2.226], [3.145, 0.0, -2.226], [1.573, 2.724, -2.226], [0.0, 0.0, -0.334], [-1.573, 2.724, -0.334], [3.145, 0.0, -0.334], [1.573, 2.724, -0.334], [1.573, 4.54, 0.334], [3.145, 1.816, 0.334], [-1.573, 4.54, 0.334], [0.0, 1.816, 0.334], [1.573, 4.54, 2.3], [3.145, 1.816, 2.3], [-1.573, 4.54, 2.3], [0.0, 1.816, 2.3], [0.0, 0.0, 2.872], [-1.573, 2.724, 2.872], [3.145, 0.0, 2.872], [1.573, 2.724, 2.872], [-0.001, 0.0, 4.766], [-1.574, 2.725, 4.765], [3.145, 0.001, 4.766], [1.571, 2.726, 4.766], [1.572, 4.541, 5.431], [3.144, 1.818, 5.429], [-1.573, 4.541, 5.43], [-0.001, 1.817, 5.43], [3.145, 1.818, 7.393], [-0.001, 1.816, 7.393], [-1.571, 4.541, 7.393], [1.573, 4.541, 7.398], [-1.573, 2.725, 7.964], [0.003, 0.001, 7.966], [3.145, 0.004, 7.965], [1.571, 2.723, 7.966], [4.716, 2.726, 9.856], [3.142, 0.006, 9.86], [-3.143, 5.448, 9.86], [1.567, 2.722, 9.861], [1.571, 4.542, 10.564], [-0.005, 1.818, 10.575], [3.147, 1.821, 10.575], [-1.573, 4.538, 10.577], [-2.474, 5.317, 12.892], [2.924, 0.666, 12.892], [1.106, 2.217, 12.893], [5.157, 1.428, 12.906], [3.361, 3.001, 12.906], [-0.67, 3.771, 12.907], [1.568, 4.548, 12.965], [-1.139, 5.061, 14.816], [0.217, 1.185, 14.817], [2.474, 1.949, 14.816], [4.711, 2.731, 14.838], [0.669, 3.502, 14.861], [4.255, 0.4, 14.86], [2.921, 4.293, 14.861], [-0.681, 3.768, 16.828], [1.567, 4.547, 16.837], [2.912, 0.653, 16.826], [1.121, 2.209, 16.826], [-2.477, 5.328, 16.826], [5.163, 1.434, 16.828], [3.365, 2.988, 16.828], [-1.13, 5.065, 18.8], [4.263, 0.396, 18.803], [2.466, 1.951, 18.798], [0.668, 3.508, 18.8], [0.218, 1.173, 18.8], [4.712, 2.729, 18.801], [2.915, 4.286, 18.801], [-0.681, 3.765, 20.769], [1.568, 4.545, 20.773], [2.918, 0.653, 20.769], [1.117, 2.21, 20.772], [-2.478, 5.325, 20.769], [5.162, 1.432, 20.78], [3.365, 2.987, 20.772]]}, "structure_relaxed_in_r2scan": {"lattice_angstrom": [[6.291, 0.0, 0.0], [-3.145, 5.448, 0.0], [-1.113, 1.429, 37.715]], "species": ["Co", "Co", "Co", "Co", "Co", "Co", "Co", "Co", "Co", "Co", "Co", "Co", "Co", "Co", "N", "N", "N", "N", "Ga", "Ga", "Ga", "Ga", "N", "N", "N", "N", "Al", "Al", "Al", "Al", "N", "N", "N", "N", "Ga", "Ga", "Ga", "Ga", "N", "N", "N", "N", "Al", "Al", "Al", "Al", "N", "N", "N", "N", "Ga", "Ga", "Ga", "Ga", "N", "N", "N", "N", "Al", "Al", "Al", "Al", "N", "N", "N", "N", "Ga", "Ga", "Ga", "Ga", "N", "N", "N", "N", "Al", "Al", "Al", "Al", "N", "N", "N", "N", "Ga", "Ga", "Ga", "Ga", "Co", "Co", "Co", "Co", "Co", "Co", "Co", "Co", "Co", "Co", "Co", "Co", "Co", "Co", "Co", "Co", "Co", "Co", "Co", "Co", "Co", "Co", "Co", "Co", "Co", "Co", "Co", "Co", "Co", "Co", "Co", "Co", "Co", "Co", "Co"], "cartesian_positions_angstrom": [[4.025, 2.846, -14.495], [1.788, 2.076, -14.497], [3.578, 0.526, -14.485], [-0.015, 3.636, -14.538], [-0.475, 1.283, -14.453], [-1.824, 5.203, -14.473], [2.247, 4.409, -14.484], [0.489, 2.356, -12.541], [-1.378, 3.841, -12.555], [0.849, 4.713, -12.54], [2.257, 0.728, -12.438], [4.512, 1.61, -12.394], [2.623, 3.121, -12.435], [3.131, 5.45, -12.359], [-1.572, 2.714, -10.568], [-0.002, 5.452, -10.573], [1.582, 2.726, -10.57], [3.146, 5.449, -10.394], [3.145, 1.817, -9.854], [-1.564, 4.532, -9.858], [1.563, 4.537, -9.854], [0.006, 1.826, -9.851], [3.146, 1.815, -7.894], [-1.563, 4.532, -7.888], [0.005, 1.827, -7.885], [1.563, 4.536, -7.888], [3.146, 5.447, -7.331], [0.001, 5.445, -7.308], [1.574, 2.727, -7.306], [4.721, 2.723, -7.308], [0.001, 0.0, -5.432], [-1.572, 2.724, -5.42], [3.144, 0.0, -5.418], [1.574, 2.724, -5.418], [1.575, 4.542, -4.759], [3.147, 1.816, -4.755], [-1.575, 4.54, -4.758], [0.001, 1.813, -4.758], [1.573, 4.54, -2.798], [3.145, 1.816, -2.798], [-1.573, 4.54, -2.798], [0.0, 1.816, -2.798], [0.0, 0.0, -2.226], [-1.573, 2.724, -2.226], [3.145, 0.0, -2.226], [1.573, 2.724, -2.226], [0.0, 0.0, -0.334], [-1.573, 2.724, -0.334], [3.145, 0.0, -0.334], [1.573, 2.724, -0.334], [1.573, 4.54, 0.334], [3.145, 1.816, 0.334], [-1.573, 4.54, 0.334], [0.0, 1.816, 0.334], [1.573, 4.54, 2.3], [3.145, 1.816, 2.3], [-1.573, 4.54, 2.3], [0.0, 1.816, 2.3], [0.0, 0.0, 2.872], [-1.573, 2.724, 2.872], [3.145, 0.0, 2.872], [1.573, 2.724, 2.872], [0.0, -0.001, 4.762], [-1.573, 2.724, 4.761], [3.146, 0.0, 4.762], [1.572, 2.724, 4.762], [1.573, 4.54, 5.432], [3.145, 1.817, 5.43], [-1.572, 4.54, 5.43], [-0.001, 1.816, 5.43], [3.145, 1.818, 7.388], [-0.002, 1.814, 7.388], [-1.57, 4.54, 7.388], [1.573, 4.54, 7.392], [-1.573, 2.724, 7.968], [0.004, -0.002, 7.967], [3.146, 0.004, 7.967], [1.57, 2.722, 7.967], [4.719, 2.724, 9.862], [3.148, 0.008, 9.858], [-3.139, 5.443, 9.858], [1.566, 2.721, 9.859], [1.574, 4.54, 10.566], [-0.003, 1.808, 10.578], [3.142, 1.823, 10.581], [-1.563, 4.542, 10.58], [-2.489, 5.319, 12.901], [2.932, 0.644, 12.902], [1.125, 2.231, 12.9], [5.163, 1.433, 12.957], [3.369, 2.994, 12.958], [-0.674, 3.767, 12.961], [1.571, 4.547, 13.025], [-1.128, 5.063, 14.931], [0.221, 1.171, 14.931], [2.468, 1.949, 14.928], [4.714, 2.728, 14.953], [0.674, 3.496, 14.982], [4.254, 0.396, 14.981], [2.923, 4.292, 14.979], [-0.681, 3.774, 17.05], [1.57, 4.548, 17.058], [2.915, 0.657, 17.055], [1.122, 2.209, 17.056], [-2.471, 5.328, 17.055], [5.171, 1.436, 17.049], [3.367, 2.986, 17.051], [-1.128, 5.066, 19.108], [4.264, 0.398, 19.091], [2.466, 1.954, 19.094], [0.668, 3.507, 19.086], [0.22, 1.173, 19.096], [4.714, 2.73, 19.088], [2.916, 4.284, 19.087], [-0.678, 3.76, 21.156], [1.565, 4.547, 21.148], [2.923, 0.66, 21.153], [1.123, 2.207, 21.151], [-2.482, 5.327, 21.154], [5.163, 1.436, 21.15], [3.37, 2.994, 21.15]]}}, {"contact_face": "(10-10)", "contact_strains_percent": [3.5, -2.8], "area_angstrom2": 60.0, "formula": "Al28Co72Ga35N63", "electron_barrier_eV": 2.19, "hole_barrier_eV": 2.0, "interface_energy_J_per_m2": 2.26, "rough_electron_barrier_at_the_opposite_face_eV": 1.74, "k_mesh": [4, 4, 1], "largest_force_eV_per_angstrom": 0.117, "relaxation_settled": true, "thickest_mixed_layer_angstrom": 0.0, "contact_atoms": 72, "contact_atoms_over_3.6_angstrom_from_the_semiconductors": 48, "structure_from_the_learned_potential": {"lattice_angstrom": [[-1.573, 8.172, 0.0], [-6.291, -5.448, 0.0], [-2.323, -3.704, 35.664]], "species": ["Co", "Co", "Co", "Co", "Co", "Co", "Co", "Co", "Co", "Co", "Co", "Co", "Co", "Co", "Co", "Co", "Co", "Co", "Co", "Co", "Co", "Co", "Co", "Co", "N", "N", "N", "N", "N", "N", "N", "Ga", "Ga", "Ga", "Ga", "Ga", "Ga", "Ga", "N", "N", "N", "N", "N", "N", "N", "Al", "Al", "Al", "Al", "Al", "Al", "Al", "N", "N", "N", "N", "N", "N", "N", "Ga", "Ga", "Ga", "Ga", "Ga", "Ga", "Ga", "N", "N", "N", "N", "N", "N", "N", "Al", "Al", "Al", "Al", "Al", "Al", "Al", "N", "N", "N", "N", "N", "N", "N", "Ga", "Ga", "Ga", "Ga", "Ga", "Ga", "Ga", "N", "N", "N", "N", "N", "N", "N", "Al", "Al", "Al", "Al", "Al", "Al", "Al", "N", "N", "N", "N", "N", "N", "N", "Ga", "Ga", "Ga", "Ga", "Ga", "Ga", "Ga", "N", "N", "N", "N", "N", "N", "N", "Al", "Al", "Al", "Al", "Al", "Al", "Al", "N", "N", "N", "N", "N", "N", "N", "Ga", "Ga", "Ga", "Ga", "Ga", "Ga", "Ga", "Co", "Co", "Co", "Co", "Co", "Co", "Co", "Co", "Co", "Co", "Co", "Co", "Co", "Co", "Co", "Co", "Co", "Co", "Co", "Co", "Co", "Co", "Co", "Co", "Co", "Co", "Co", "Co", "Co", "Co", "Co", "Co", "Co", "Co", "Co", "Co", "Co", "Co", "Co", "Co", "Co", "Co", "Co", "Co", "Co", "Co", "Co", "Co"], "cartesian_positions_angstrom": [[-2.383, 5.925, -14.94], [-5.497, -3.133, -14.924], [-0.794, 4.118, -14.929], [-2.391, -0.402, -14.872], [-5.494, 3.19, -14.85], [-3.94, 1.392, -14.749], [-0.011, 0.044, -14.289], [-1.601, 1.836, -14.241], [-3.158, -2.696, -14.224], [-6.274, 0.958, -14.241], [-3.187, 3.63, -14.217], [-4.702, -0.851, -14.195], [-1.558, 5.049, -12.936], [-1.579, -1.312, -12.923], [-6.294, -2.257, -12.917], [-4.732, -4.069, -12.887], [-3.213, 0.362, -12.541], [-4.671, 2.419, -12.514], [-7.145, 1.886, -12.291], [-0.783, 0.885, -12.272], [-2.208, 2.814, -12.252], [-3.733, 4.736, -12.216], [-5.671, -0.005, -12.22], [-4.098, -1.952, -12.166], [-0.012, -0.008, -10.626], [-3.155, 0.01, -10.59], [-4.718, 2.701, -10.556], [-3.172, 5.4, -10.496], [-4.663, -2.683, -10.473], [-1.599, 2.717, -10.459], [-6.263, 0.001, -10.419], [-1.597, -0.928, -9.94], [-6.258, -3.593, -9.916], [-1.568, 4.548, -9.872], [-3.168, 1.794, -9.851], [-6.263, 1.827, -9.84], [-4.734, 4.49, -9.815], [-4.684, -0.883, -9.784], [-1.575, -0.908, -7.946], [-6.286, -3.634, -7.939], [-6.299, 1.827, -7.895], [-1.57, 4.545, -7.897], [-3.155, 1.807, -7.887], [-4.72, 4.522, -7.87], [-4.705, -0.904, -7.85], [-1.572, 2.725, -7.337], [-0.013, 0.005, -7.335], [-3.142, 5.45, -7.328], [-6.296, 0.002, -7.31], [-4.72, -2.732, -7.308], [-3.13, -0.001, -7.3], [-4.718, 2.715, -7.291], [-4.724, -2.727, -5.425], [-6.293, 0.004, -5.425], [-3.139, -0.002, -5.419], [-4.719, 2.72, -5.414], [-0.006, 0.003, -5.443], [-1.572, 2.724, -5.442], [-3.147, 5.452, -5.436], [-6.296, -3.632, -4.757], [-1.575, 4.539, -4.761], [-4.719, -0.907, -4.758], [-6.297, 1.819, -4.755], [-1.569, -0.91, -4.754], [-3.141, 1.816, -4.755], [-4.718, 4.542, -4.757], [-6.291, -3.632, -2.798], [-1.573, 4.54, -2.798], [-4.718, -0.908, -2.798], [-6.291, 1.816, -2.798], [-1.573, -0.908, -2.798], [-3.145, 1.816, -2.798], [-4.718, 4.54, -2.798], [-4.718, -2.724, -2.226], [-6.291, 0.0, -2.226], [-3.145, 0.0, -2.226], [-4.718, 2.724, -2.226], [0.0, 0.0, -2.226], [-1.573, 2.724, -2.226], [-3.145, 5.448, -2.226], [-4.718, -2.724, -0.334], [-6.291, 0.0, -0.334], [-3.145, 0.0, -0.334], [-4.718, 2.724, -0.334], [0.0, 0.0, -0.334], [-1.573, 2.724, -0.334], [-3.145, 5.448, -0.334], [-6.291, -3.632, 0.334], [-1.573, 4.54, 0.334], [-4.718, -0.908, 0.334], [-6.291, 1.816, 0.334], [-1.573, -0.908, 0.334], [-3.145, 1.816, 0.334], [-4.718, 4.54, 0.334], [-6.291, -3.632, 2.3], [-1.573, 4.54, 2.3], [-4.718, -0.908, 2.3], [-6.291, 1.816, 2.3], [-1.573, -0.908, 2.3], [-3.145, 1.816, 2.3], [-4.718, 4.54, 2.3], [-4.718, -2.724, 2.872], [-6.291, 0.0, 2.872], [-3.145, 0.0, 2.872], [-4.718, 2.724, 2.872], [0.0, 0.0, 2.872], [-1.573, 2.724, 2.872], [-3.145, 5.448, 2.872], [-4.716, -2.722, 4.766], [-6.288, 0.001, 4.768], [-3.147, 0.004, 4.768], [-4.718, 2.723, 4.765], [-0.001, -0.002, 4.77], [-1.578, 2.724, 4.771], [-3.149, 5.452, 4.772], [-6.288, -3.63, 5.418], [-1.572, 4.544, 5.421], [-4.715, -0.906, 5.43], [-6.287, 1.817, 5.428], [-1.579, -0.902, 5.432], [-3.152, 1.816, 5.437], [-4.721, 4.535, 5.428], [-6.282, -3.628, 7.377], [-1.569, 4.545, 7.386], [-6.282, 1.819, 7.394], [-4.711, -0.905, 7.398], [-4.724, 4.528, 7.395], [-1.582, -0.899, 7.409], [-3.155, 1.815, 7.416], [-1.564, 2.721, 7.926], [-3.155, 5.441, 7.938], [-7.853, 2.73, 7.939], [-6.282, 0.006, 7.959], [-4.713, -2.719, 7.962], [-3.159, 0.003, 7.993], [-4.726, 2.726, 7.998], [-1.553, 2.711, 9.81], [-7.846, 2.73, 9.825], [-3.165, 5.433, 9.825], [-6.284, 0.012, 9.846], [-4.709, -2.704, 9.85], [-3.171, 0.007, 9.935], [-4.728, 2.734, 9.932], [-1.54, -0.902, 10.46], [-1.575, 4.519, 10.468], [-3.098, 1.87, 10.532], [-6.281, -3.646, 10.552], [-6.335, 1.793, 10.615], [-4.723, 4.586, 10.626], [-4.775, -0.925, 10.656], [-3.104, 0.329, 12.452], [-4.674, 2.29, 12.471], [-6.278, 4.069, 12.614], [-6.25, -2.254, 12.639], [-3.127, 6.687, 12.718], [-1.459, 5.038, 12.746], [-2.315, 2.706, 13.105], [-5.453, -0.027, 13.096], [-0.754, 0.882, 13.117], [-7.038, 1.794, 13.13], [-3.904, -1.864, 13.128], [-3.894, 4.506, 13.139], [-3.907, 1.319, 14.455], [-2.316, -0.455, 14.56], [-5.48, 3.122, 14.559], [-5.478, -3.206, 14.6], [-0.798, 4.008, 14.651], [-2.337, 5.839, 14.704], [-1.553, 1.768, 15.195], [-4.694, -0.939, 15.18], [-6.267, 0.863, 15.197], [-7.841, 2.686, 15.206], [-3.128, 3.568, 15.205], [-4.693, 5.407, 15.202], [-6.267, 4.048, 16.634], [-3.124, 6.777, 16.66], [-6.258, -2.315, 16.658], [-3.127, 0.419, 16.602], [-1.532, 4.937, 16.693], [-4.689, 2.226, 16.606], [-3.909, -1.85, 17.269], [-0.762, 0.869, 17.287], [-5.471, -0.037, 17.273], [-2.332, 2.671, 17.283], [-7.048, 1.778, 17.282], [-3.907, 4.494, 17.272], [-5.478, -3.216, 18.733], [-2.34, -0.49, 18.696], [-7.044, -1.412, 18.751], [-3.905, 1.321, 18.688], [-2.332, 5.857, 18.724], [-5.478, 3.139, 18.697], [-4.705, -0.949, 19.346], [-1.528, 1.775, 19.356], [-6.271, 0.867, 19.35], [-3.109, 3.592, 19.353], [-7.83, 2.687, 19.354], [-4.703, 5.408, 19.349]]}, "structure_relaxed_in_r2scan": {"lattice_angstrom": [[-1.573, 8.172, 0.0], [-6.291, -5.448, 0.0], [-2.331, -3.934, 36.336]], "species": ["Co", "Co", "Co", "Co", "Co", "Co", "Co", "Co", "Co", "Co", "Co", "Co", "Co", "Co", "Co", "Co", "Co", "Co", "Co", "Co", "Co", "Co", "Co", "Co", "N", "N", "N", "N", "N", "N", "N", "Ga", "Ga", "Ga", "Ga", "Ga", "Ga", "Ga", "N", "N", "N", "N", "N", "N", "N", "Al", "Al", "Al", "Al", "Al", "Al", "Al", "N", "N", "N", "N", "N", "N", "N", "Ga", "Ga", "Ga", "Ga", "Ga", "Ga", "Ga", "N", "N", "N", "N", "N", "N", "N", "Al", "Al", "Al", "Al", "Al", "Al", "Al", "N", "N", "N", "N", "N", "N", "N", "Ga", "Ga", "Ga", "Ga", "Ga", "Ga", "Ga", "N", "N", "N", "N", "N", "N", "N", "Al", "Al", "Al", "Al", "Al", "Al", "Al", "N", "N", "N", "N", "N", "N", "N", "Ga", "Ga", "Ga", "Ga", "Ga", "Ga", "Ga", "N", "N", "N", "N", "N", "N", "N", "Al", "Al", "Al", "Al", "Al", "Al", "Al", "N", "N", "N", "N", "N", "N", "N", "Ga", "Ga", "Ga", "Ga", "Ga", "Ga", "Ga", "Co", "Co", "Co", "Co", "Co", "Co", "Co", "Co", "Co", "Co", "Co", "Co", "Co", "Co", "Co", "Co", "Co", "Co", "Co", "Co", "Co", "Co", "Co", "Co", "Co", "Co", "Co", "Co", "Co", "Co", "Co", "Co", "Co", "Co", "Co", "Co", "Co", "Co", "Co", "Co", "Co", "Co", "Co", "Co", "Co", "Co", "Co", "Co"], "cartesian_positions_angstrom": [[-2.368, 6.168, -15.2], [-5.517, -2.928, -15.169], [-0.793, 4.353, -15.176], [-2.391, -0.17, -15.165], [-5.502, 3.422, -15.102], [-3.938, 1.621, -15.071], [0.018, 0.299, -14.379], [-1.619, 2.043, -14.361], [-3.18, -2.491, -14.357], [-6.225, 1.215, -14.379], [-3.203, 3.866, -14.403], [-4.718, -0.655, -14.34], [-1.565, 5.287, -13.134], [-1.607, -1.065, -13.148], [-6.309, -2.036, -13.097], [-4.695, -3.781, -12.991], [-3.234, 0.645, -12.815], [-4.716, 2.57, -12.715], [-7.188, 2.091, -12.362], [-0.86, 1.122, -12.19], [-2.28, 3.03, -12.337], [-3.72, 4.937, -12.274], [-5.694, 0.193, -12.244], [-3.994, -1.609, -12.208], [-0.004, 0.033, -10.564], [-3.164, -0.026, -10.607], [-4.722, 2.722, -10.557], [-3.162, 5.417, -10.472], [-4.668, -2.681, -10.519], [-1.566, 2.673, -10.549], [-6.271, 0.012, -10.416], [-1.589, -0.913, -9.918], [-6.223, -3.58, -9.854], [-1.565, 4.534, -9.893], [-3.182, 1.78, -9.902], [-6.271, 1.847, -9.842], [-4.74, 4.505, -9.824], [-4.703, -0.895, -9.781], [-1.574, -0.902, -7.928], [-6.28, -3.622, -7.905], [-6.298, 1.821, -7.887], [-1.573, 4.532, -7.909], [-3.15, 1.802, -7.913], [-4.72, 4.526, -7.87], [-4.704, -0.907, -7.847], [-1.578, 2.721, -7.335], [-0.007, 0.004, -7.327], [-3.142, 5.451, -7.335], [-6.297, -0.002, -7.317], [-4.71, -2.728, -7.292], [-3.13, 0.002, -7.301], [-4.716, 2.713, -7.307], [-4.719, -2.725, -5.41], [-6.296, 0.001, -5.424], [-3.139, -0.001, -5.412], [-4.711, 2.718, -5.419], [-0.003, 0.001, -5.433], [-1.574, 2.723, -5.438], [-3.143, 5.448, -5.436], [-6.295, -3.633, -4.757], [-1.575, 4.538, -4.761], [-4.72, -0.905, -4.758], [-6.292, 1.818, -4.759], [-1.568, -0.912, -4.757], [-3.14, 1.814, -4.754], [-4.714, 4.538, -4.758], [-6.291, -3.632, -2.798], [-1.573, 4.54, -2.798], [-4.718, -0.908, -2.798], [-6.291, 1.816, -2.798], [-1.573, -0.908, -2.798], [-3.145, 1.816, -2.798], [-4.718, 4.54, -2.798], [-4.718, -2.724, -2.226], [-6.291, 0.0, -2.226], [-3.145, 0.0, -2.226], [-4.718, 2.724, -2.226], [0.0, 0.0, -2.226], [-1.573, 2.724, -2.226], [-3.145, 5.448, -2.226], [-4.718, -2.724, -0.334], [-6.291, 0.0, -0.334], [-3.145, 0.0, -0.334], [-4.718, 2.724, -0.334], [0.0, 0.0, -0.334], [-1.573, 2.724, -0.334], [-3.145, 5.448, -0.334], [-6.291, -3.632, 0.334], [-1.573, 4.54, 0.334], [-4.718, -0.908, 0.334], [-6.291, 1.816, 0.334], [-1.573, -0.908, 0.334], [-3.145, 1.816, 0.334], [-4.718, 4.54, 0.334], [-6.291, -3.632, 2.3], [-1.573, 4.54, 2.3], [-4.718, -0.908, 2.3], [-6.291, 1.816, 2.3], [-1.573, -0.908, 2.3], [-3.145, 1.816, 2.3], [-4.718, 4.54, 2.3], [-4.718, -2.724, 2.872], [-6.291, 0.0, 2.872], [-3.145, 0.0, 2.872], [-4.718, 2.724, 2.872], [0.0, 0.0, 2.872], [-1.573, 2.724, 2.872], [-3.145, 5.448, 2.872], [-4.717, -2.724, 4.762], [-6.291, 0.0, 4.764], [-3.146, 0.0, 4.764], [-4.718, 2.724, 4.763], [-0.001, -0.002, 4.766], [-1.573, 2.724, 4.766], [-3.145, 5.448, 4.766], [-6.288, -3.632, 5.428], [-1.572, 4.541, 5.431], [-4.719, -0.908, 5.429], [-6.289, 1.816, 5.43], [-1.575, -0.907, 5.433], [-3.148, 1.816, 5.43], [-4.719, 4.538, 5.43], [-6.284, -3.63, 7.386], [-1.571, 4.542, 7.394], [-6.288, 1.815, 7.389], [-4.719, -0.908, 7.387], [-4.722, 4.537, 7.388], [-1.575, -0.907, 7.399], [-3.15, 1.815, 7.393], [-1.569, 2.718, 7.951], [-3.153, 5.442, 7.962], [-7.856, 2.727, 7.958], [-6.284, 0.003, 7.972], [-4.714, -2.719, 7.974], [-3.156, 0.0, 7.967], [-4.722, 2.726, 7.976], [-1.565, 2.7, 9.839], [-7.855, 2.725, 9.847], [-3.155, 5.433, 9.856], [-6.285, 0.008, 9.863], [-4.707, -2.707, 9.867], [-3.17, 0.0, 9.868], [-4.725, 2.735, 9.876], [-1.571, -0.896, 10.501], [-1.565, 4.515, 10.515], [-3.139, 1.833, 10.549], [-6.281, -3.647, 10.57], [-6.313, 1.808, 10.609], [-4.72, 4.553, 10.621], [-4.742, -0.91, 10.639], [-3.088, 0.364, 12.64], [-4.725, 2.24, 12.647], [-6.317, 4.044, 12.713], [-6.321, -2.28, 12.752], [-3.098, 6.722, 12.859], [-1.579, 4.953, 12.904], [-2.382, 2.663, 13.197], [-5.469, -0.052, 13.188], [-0.776, 0.868, 13.23], [-7.04, 1.763, 13.215], [-3.939, -1.87, 13.219], [-3.961, 4.493, 13.218], [-3.916, 1.316, 14.697], [-2.361, -0.486, 14.78], [-5.48, 3.132, 14.745], [-5.48, -3.222, 14.774], [-0.758, 4.032, 14.858], [-2.358, 5.853, 14.925], [-1.563, 1.762, 15.446], [-4.707, -0.957, 15.446], [-6.273, 0.87, 15.447], [-7.854, 2.682, 15.454], [-3.137, 3.562, 15.444], [-4.718, 5.383, 15.459], [-6.274, 4.037, 16.888], [-3.127, 6.792, 16.934], [-6.257, -2.318, 16.921], [-3.132, 0.426, 16.873], [-1.536, 4.952, 16.954], [-4.695, 2.225, 16.864], [-3.911, -1.861, 17.628], [-0.778, 0.861, 17.63], [-5.49, -0.049, 17.628], [-2.336, 2.682, 17.627], [-7.066, 1.77, 17.62], [-3.912, 4.493, 17.618], [-5.489, -3.209, 19.04], [-2.338, -0.489, 19.025], [-7.048, -1.412, 19.077], [-3.912, 1.321, 19.004], [-2.335, 5.852, 19.054], [-5.482, 3.146, 19.003], [-4.696, -0.954, 19.803], [-1.549, 1.769, 19.806], [-6.268, 0.872, 19.788], [-3.129, 3.583, 19.788], [-7.846, 2.679, 19.801], [-4.707, 5.397, 19.78]]}}], "notes_on_the_results": {"notes": ["the learned potential has no spin; in r²SCAN the moments were started parallel, and some may have turned over; no other start was tried, though another order may lie lower, and the real crystal may be antiferromagnetic or nonmagnetic"]}, "run_times": ["structure search with the learned potential PET-MAD, 4 runs (121 to 226 atoms): 985 to 1,388 s each on 16 vCPUs (AMD EPYC).", "r²SCAN relaxation in our DFT code, 3 runs (121 to 223 atoms): 1,829 to 1,925 s each on 16 vCPUs (AMD EPYC, Intel Xeon).", "r²SCAN single point in our DFT code (223 atoms): 7,450 s on 60 vCPUs (Intel Xeon).", "r²SCAN single point in our DFT code (121 atoms): 421 s on 16 vCPUs (AMD EPYC).", "r²SCAN single point in our DFT code (198 atoms): 330 s on 60 vCPUs (AMD EPYC).", "r²SCAN relaxation of the bulk contact, strained and unstrained, in our DFT code, 3 runs (2 atoms): 12 to 33 s each on 4 vCPUs (AMD EPYC)."]}